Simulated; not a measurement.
{"formula": "AgAlCr4S8", "space_group": "F-43m", "property": "electric field gradients and quadrupole couplings", "method": {"name": "r²SCAN", "program": "dft", "known_error": "In our tests on 74 crystals, none a known magnet or with a U, 83 quadrupole couplings lay typically 10% from the measured ones, but small ones can be far off, and in four salts with nearly degenerate d orbitals Fe's Mössbauer splittings were mostly 1.6 to 3 times too large."}, "notes": ["The gradients are for atoms at rest. Vzz is the tensor's principal value of largest size. A coupling is the size of eQVzz/h, for the isotope's tabulated quadrupole moment Q (Stone, IAEA, INDC(NDS)-0833, 2021). A site's number counts its element's sites in the structure's order.", "The gradients are those of the magnetic state, whose order, uneven filling of the orbitals or slight distortion can give a site a gradient or an asymmetry that the structure's symmetry forbids. Where it makes a site's atoms differ, the largest is given. An NQR line leaves out the hyperfine field of that order, which would split it.", "The remaining notes are on the crystal's structure and ground state.", "r²SCAN can choose the wrong magnetic order, or give one to a crystal that really has none."], "caution": "The crystal's structure or ground state is in some doubt; see the notes after the results.", "values": {"sites": {"Ag": {"Vzz_1e21_V_per_m2": 0.22, "asymmetry": 0.0}, "Al": {"Vzz_1e21_V_per_m2": 0.095, "asymmetry": 0.0, "isotope": "27Al", "quadrupole_coupling_size_MHz": 0.337, "highest_NQR_line_MHz": 0.101}, "Cr": {"Vzz_1e21_V_per_m2": -0.59, "asymmetry": 0.34, "isotope": "53Cr", "quadrupole_coupling_size_MHz": 2.14, "highest_NQR_line_MHz": 1.09}, "S1": {"Vzz_1e21_V_per_m2": 5.38, "asymmetry": 0.02, "Vzz_axis": "along ⟨111⟩ (towards a neighbouring Al)", "isotope": "33S", "quadrupole_coupling_size_MHz": 9.02, "highest_NQR_line_MHz": 4.51}, "S2": {"Vzz_1e21_V_per_m2": 0.39, "asymmetry": 0.12, "Vzz_axis": "along ⟨111⟩ (towards a neighbouring Ag)", "isotope": "33S", "quadrupole_coupling_size_MHz": 0.65, "highest_NQR_line_MHz": 0.326}}}, "structure": {"cell": {"a": 10.09}, "sites": [["Ag", "4a", 0, 0, 0], ["Al", "4c", 0.25, 0.25, 0.25], ["Cr", "16e", 0.628, 0.628, 0.628], ["S", "16e", 0.3816, 0.3816, 0.3816], ["S", "16e", 0.8607, 0.8607, 0.8607]], "relaxed_in": "r²SCAN", "starting_structure": "a calculated one from the Materials Project"}, "ground_state": {"method": "r²SCAN", "program": "dft", "energy_above_hull_meV_per_atom": 0, "magnetic_order": "antiferromagnetic"}, "notes_on_the_results": {"notes": ["By Löwdin's projections, S1's p orbital along the axis of Vzz holds 1.50 electrons, and the two across it 1.65 each on average; S2's p orbital along the axis of Vzz holds 1.59 electrons, and the two across it 1.56 each on average. These counts move charge from anions to cations, so they compare only between sites with like neighbours, and to about 0.03 electron. In our tests an imbalance of under 0.2 electron followed the gradient poorly.", "The remaining notes are on the crystal's structure and ground state.", "In its magnetic order, a distortion strains the crystal by up to 0.2%, which is averaged out in the structure that is given.", "Without a U, the gap in r²SCAN of a compound with moments on an open d shell can be several times too narrow."]}, "run_times": {"this_property": ["r²SCAN single point with electric field gradients (28 atoms, 108 k-points, spin-polarised): 44 s on 16 vCPUs (AMD EPYC).", "r²SCAN single point (28 atoms, 108 k-points, spin-polarised): 54 s on 16 vCPUs (AMD EPYC).", "Together these used 26 vCPU-minutes."]}}